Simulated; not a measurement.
{"formula": "MgPdPt2O6", "space_group": "Cmmm", "property": "point defect", "of": {"defect": "Pt vacancy"}, "method": {"name": "r²SCAN supercell at one k-point, searched from several starting structures in PBEsol, corrected for its size, and set against HSE06's band edges", "program": "VASP 6.6.1, with our DFT code for the band edges and the permittivity, and pydefect 0.10.1 for the correction"}, "notes": ["Charges from +2 to −4 were calculated, in a supercell of 80 atoms whose images lie 9.5 Å apart. There, at one mean-value k-point, away from Γ, VASP relaxed 45 defect structures with PBEsol, and then, with r²SCAN, the best at each charge that the defect held. A relaxation stops, often at its first step in the second functional, once it is predicted to gain under 4 meV more in the first or 8 meV in the second, and that gain is counted. One that runs out of steps may have up to 50 meV left. The size correction (after Kumagai and Oba) uses a static permittivity of 11.5 to 13.6 by axis.", "At a charge of −2 or above, the vacancy's holes can bond the anions around it in many ways. So further starting structures brought those anions together, or moved one towards the empty site. The most promising new structures, if any, were also relaxed in r²SCAN, and count where it finds them clearly lower. A still lower one isn't ruled out."], "caution": "Some of these results are doubtful; see the notes after them.", "values": {"host_band_gap_eV": 2.17, "stable_charges": null, "transition_levels": [{"charges": "-1/-2", "above_valence_band_eV": null, "below_conduction_band_eV": null}, {"charges": "-2/-3", "above_valence_band_eV": 1.44, "below_conduction_band_eV": 0.73}, {"charges": "-3/-4", "above_valence_band_eV": 1.72, "below_conduction_band_eV": 0.45}], "formation_energy_with_fermi_level_at_valence_band_top_eV": {"-1": null, "-2": 7.04, "-3": 8.48, "-4": 10.2}, "formation_energy_with_fermi_level_in_mid_gap_eV": 4.88, "growth_for_these_energies": {"chemical_potentials_from_elements_at_0_K_eV": {"Pt": -0.01}, "in_equilibrium_with": ["solid PdO from the Materials Project", "solid PdPt₃ from Alexandria", "solid Mg₆PtO₈ from our own calculations"]}, "unpaired_electrons": {"-2": 2, "-3": 1, "-4": 0}, "capture_of_a_carrier": {"charge_before": -3, "captures": "hole", "zero_phonon_line_eV": 1.43, "relaxation_energy_eV": 0.11, "mean_phonon_energy_meV": null, "huang_rhys_factor": null, "classical_barrier_to_nonradiative_capture_eV": null, "emission_peak_if_radiative_eV": 1.32, "emission_width_at_300_K_eV": 0.18}}, "structure": {"cell": {"a": 7.079, "b": 9.92, "c": 3.17}, "sites": [["Mg", "2a", 0, 0, 0], ["Pd", "2b", 0.5, 0, 0], ["Pt", "4f", 0.25, 0.25, 0.5], ["O", "4j", 0, 0.1482, 0.5], ["O", "8p", 0.2125, 0.3723, 0]], "relaxed_in": "r²SCAN", "starting_structure": "a calculated one from the Open Quantum Materials Database"}, "ground_state": {"method": "r²SCAN", "program": "our DFT code", "energy_above_hull_meV_per_atom": 0, "magnetic_order": "none"}, "notes_on_the_results": {"notes": ["Aligned by the mean electrostatic potential, HSE06's valence-band top lies 0.78 eV below r²SCAN's, and its conduction-band bottom 0.45 eV above r²SCAN's, whose gap is 0.94 eV with the supercell's settings. These values leave out spin–orbit coupling, which hardly changes the ground state's gap. Unless it is said below, a deep level stays put while those edges move, so its depth changes by that edge's shift.", "The level (−1/−2) isn't given: a further hole may well be held like the one before it, but this method can't show how deeply. Whatever that state's energy, the charges 0 and −2 cross 0.52 eV above the valence-band top and 1.65 eV below the conduction-band bottom.", "At a charge of −4, its 6 nearest O (at first 2.02 Å away) move about 0.15 Å outwards. At a charge of −3, with one unpaired electron, its 6 nearest O (at first 2.02 Å away) move about 0.15 Å outwards. At a charge of −2, with two unpaired electrons and 74% of the atoms' spin on six O and two Pt, its 6 nearest O (at first 2.02 Å away) move about 0.2 Å outwards. At a charge of 0, its 6 nearest O (at first 2.02 Å away) move about 0.25 Å outwards.", "By these energies the crystal can't form from O₂ at 1000 K and 1 bar (−1.10 eV for O), so the growth that needs the least of that gas is taken, whether or not it is the best.", "At a charge of −3 the defect can capture a hole from the valence-band top, which frees 1.43 eV. The atoms then move, by 0.9 amu^½ Å in mass-weighted distance, and give 0.11 eV to phonons, so the emission peaks at 1.32 eV. Of that relaxation, 0.04 eV is the correction for the cell's size, mostly for the ions' polarisation beyond it. The motion and its forces are only those within the cell. They relax too little within the cell for the phonons' energy to be told from noise, but by a classical estimate the band is 0.18 eV wide at half its height at 300 K. As it came, that energy is 43 meV, for a Huang–Rhys factor of 2.6, which is only for information. The two states' parabolas cross 3.8 eV up, which is the classical barrier to capture without light. Any error in HSE06's gap passes into these energies. With so little relaxation the barrier can't be told from noise either. In our tests in GaN, this method's emission peaks were 0.15 to 0.9 eV too low.", "These further numbers aren't settled. By r²SCAN's own states, at +2, +1, 0, −1, −2, −3 and −4, (−1/−2) lies 0.06 eV inside the valence band. A carrier in a wide orbital is counted from its band edge there, and moves with it from r²SCAN to HSE06. The energy of a hole in a wide orbital depends on the cell. At its one k-point, the perfect crystal's highest filled level lies 0.41 eV below the valence-band top. At a charge of −3 the search for a trapped hole found one that is bound by 1.21 eV, but only 24% of it lies on its leading atom. The distortion that traps the hole costs 0.24 eV, so that its light would peak at 0.73 eV.", "With the Fermi level at the valence-band top, Pd on Pt's site and a distant vacancy of Pd together cost 2.2 eV less, so there this vacancy may turn into such a pair. Whether a charge more positive than −1 is stable isn't known, since that turns on an energy that this method can't give.", "These numbers aren't settled, and are only for information. The charges that came out stable are 0, −2, −3 and −4. With the Fermi level at the valence-band top, the formation energy came out at 10.63 eV at a charge of +2, 8.87 eV at +1, 6.01 eV at 0 and 6.79 eV or less at −1. A bound isn't a run's energy, but that of the next charge with a weakly bound carrier added. Counted from the valence-band top, the runs put the level (0/−2) at 0.52 eV.", "The size correction reaches 3.5 eV, so the energy at a charge of −3 and −4 is less sure. The level (−3/−4) lies inside r²SCAN's own conduction band, and would leave the gap if it moved with that edge to HSE06's. The depth of the level (−3/−4) is nearly all the valence-band top's move to HSE06's and the size correction, so it may in truth be shallow. Each charge's spin was chosen at a k-point that splits degenerate levels, and in PBEsol unless another came close there, so a higher one may be the true one.", "The remaining notes are on the crystal's structure and ground state.", "In our tests on compounds of Rh, Ir, Pd, Pt or Au with oxygen or a halogen, so narrow a gap in r²SCAN was typically 45 to 65% narrower than HSE06's, which may itself be too wide."], "on_the_method": {"known_error": "This sort of defect wasn't checked systematically, but donors' levels deeper than 0.1 eV were 0.4 eV from measured ones on average, and anion vacancies' 0.6 eV; formation energies were 0.5 eV off for Schottky and Frenkel pairs, nearly all in halides, and a like calculation of neutral oxygen vacancies was 0.8 eV off."}}, "run_times": {"this_property": ["Our DFT code, r²SCAN single point (10 atoms, 105 k-points): 7 s on 4 vCPUs (AMD EPYC).", "Our DFT code, HSE06 single point with band energies (10 atoms, 150 k-points, bands at 5 k-points): 94 s on 16 vCPUs (AMD EPYC).", "Our DFT code, r²SCAN single point with band energies (10 atoms, 150 k-points, bands at 4 k-points): 8 s on 4 vCPUs (AMD EPYC).", "Our DFT code, r²SCAN DFPT Γ-point phonons, permittivity and Born charges with their ground state (10 atoms, 240 k-points, further k-points of its own for the field's response): 43 s on 16 vCPUs (AMD EPYC).", "pydefect, finite-size charge corrections, 46 runs: 2 to 5 s each on 4 vCPUs, summing to 1.9 min.", "Its runs, timed or not, include those on the perfect crystal, and any on an element, but not those behind its hull of competing phases."]}}